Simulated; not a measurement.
{"formula": "Na4CoO3", "space_group": "Cc", "property": "effective masses", "method": {"name": "r²SCAN+U without spin–orbit coupling or phonons, as the bare bands' conductivity masses, averaged over each edge's carriers at 300 K", "program": "The DFT code and BoltzTraP2 26.3.1"}, "notes": ["A carrier's mass is the harmonic mean over directions.", "The distance to the next band is the least at one k-point, among the states within 0.1 eV of the edge.", "The moments are held in their order, which a real crystal may have lost at 300 K. Another order, even of nearly the same energy, can halve or double a heavy mass.", "Values are capped at 50 mₑ. A heavier mass is only rough, and the interpolation's noise can make it far too light.", "These masses can depend strongly on the U, and with the same U two codes differed by a quarter in one of our tests. Real carriers in such a crystal may hop as small polarons, which are left out.", "The remaining notes are on the crystal's structure and ground state.", "In our tests on oxides, the gap in r²SCAN with a U missed measured ones by 0.5 eV on average, and was about as often too wide as too narrow.", "r²SCAN+U can choose the wrong magnetic order, or give one to a crystal that really has none."], "caution": "Some of these results are doubtful; see the notes after them.", "values": {"electron_mass_mₑ": 0.59, "electron_masses_by_direction_mₑ": {"at 9° from the normal to the bc plane": 0.55, "along b": 0.59, "at 9° from c": 0.64}, "electron_density_of_states_mass_mₑ": 0.58, "effective_density_of_conduction_states_at_300_K_per_cm3": 1.1e+19, "distance_to_the_next_conduction_band_of_its_spin_eV": 1.02, "hole_mass_mₑ": "over 50", "hole_masses_by_direction_mₑ": {"along b": "over 50", "at 9° from c": "over 50", "at 9° from the normal to the bc plane": "over 50"}, "hole_density_of_states_mass_mₑ": 30, "effective_density_of_valence_states_at_300_K_per_cm3": 4.1e+21, "distance_to_the_next_valence_band_of_its_spin_eV": 0.0}, "structure": {"cell": {"a": 10.946, "b": 5.721, "c": 8.092, "beta": 113.69}, "sites": [["Na", "4a", 0, 0.1555, 0], ["Na", "4a", 0.0966, 0.3417, 0.6856], ["Na", "4a", 0.1968, 0.2122, 0.4044], ["Na", "4a", 0.2729, 0.3355, 0.0889], ["Co", "4a", 0.3693, 0.1459, 0.8056], ["O", "4a", 0.0333, 0.4917, 0.395], ["O", "4a", 0.2014, 0.0051, 0.6629], ["O", "4a", 0.3193, 0.4488, 0.8476]], "relaxed_in": "r²SCAN+U (U = 2.3 eV on Co)", "starting_structure": "a measured one from the Crystallography Open Database"}, "ground_state": {"method": "r²SCAN+U", "program": "dft", "energy_above_hull_meV_per_atom": 0, "magnetic_order": "antiferromagnetic"}, "notes_on_the_results": {"notes": ["Holes: 72 mₑ along b, 170 at 9° from c and 510 at 9° from the normal to the bc plane, with a harmonic mean of 140. Their density-of-states mass, with all bands and valleys, is 29.8 mₑ. Two bands of one spin meet at the edge.", "The magnetic cell is twice as large as the crystal's primitive cell. That folds the bands, so the next band can be the same one, brought from another wavevector.", "The remaining notes are on the crystal's structure and ground state.", "The crystal's relaxation began in space group P1 with 16 atoms in the primitive cell, and ended within 0.03 Å of the higher symmetry of space group Cc."], "on_the_method": {"known_error": "We have no test on magnets or on bands as narrow as its holes', whose masses depend strongly on the functional and the U, and whose real carriers often hop as small polarons."}}, "run_times": {"this_property": ["r²SCAN+U single point with band energies, 5 runs (32 atoms, 96 k-points, spin-polarised): from 94 s (bands at 61 k-points) to 4.0 min (bands at 320 k-points) on 16 vCPUs (AMD EPYC), summing to 14 min.", "BoltzTraP2, band interpolation and Boltzmann transport (32 atoms, 16 bands, 461 irreducible k-points): 9 s on 4 vCPUs (AMD EPYC).", "Together these used 3.7 vCPU-hours."]}}